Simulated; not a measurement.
{"material": "amorphous Hf₀.₇Si₀.₃O₂ on InGaSb₂", "family": "amorphous insulators on silicon, germanium and other cubic channels", "design": {"channel": "InGaSb2", "host": "Hf", "guest": "Si", "share": 0.3, "nitrogen": 0}, "what": "one periodic stack of amorphous Hf₀.₇Si₀.₃O₂ and InGaSb₂(001), with two interfaces", "formula": "Ga24Hf40In24O126Sb40Si17", "method": "A stack is periodic, with two abrupt interfaces on InGaSb₂(001), and has no native oxide, interlayer, hydrogen or fixed charge. Both of the channel's faces end in Ga and In. The insulator has just enough extra anions to take the electrons of the faces' cut bonds. The channel is an unstrained, ordered cell of eight atoms, and not a random alloy. The insulator was melted and quenched between the faces by the learned potential PET-MAD, with every mass set to 25 u, under restraints that keep the channel whole, its back bonds free of anions, the anions apart and the film unpolarised. Then r²SCAN relaxed it for up to about eight steps at one k-point, with the channel's inner planes held, and lined up the two sides by the potentials at their atoms. The insulator's edges are medians over 6 cells of the glass alone, which PET-MAD quenched and r²SCAN relaxed. They are from PBE0 with 1/ε∞ of exact exchange, in one snapshot of PET-MAD's zero-point and 300 K vibrations. The channel's edges are HSE06's at r²SCAN's lattice, with the valence edge raised as spin–orbit coupling raises r²SCAN's. The code is our DFT code, but for the channel's lattice and spin–orbit shift and the glass's ε∞, which are VASP's.", "check_against_measurements": {"summary": "This method failed its check, against internal photoemission from one group on 12 channels and photoemission from seven groups on silicon. Between channels, a change in the insulator's conduction edge over the channel's valence edge was 0.68 eV off (root mean square), where 0.5 was allowed and predicting no change gives 0.70. A change of insulator was 0.69 eV off for electrons, against 0.64, and 0.87 for holes, against 0.92. Without silica, both were about twice as far off as predicting no change. Against internal photoemission, the conduction edges of insulators other than silica lay 0.5 eV too low on silicon, on average, and 0.5 eV too high on germanium. Barriers for holes were 0.7 eV too high on average, and Al₂O₃'s and HfO₂'s on silicon 0.9 to 2.3 eV too high. Nine of the alloy channels weren't compared, SiGe among them. The channel's gap, which the barrier for electrons subtracts, is unchecked, as are the density, the permittivity and the bonds.", "properties": {}}, "caveats": ["The potential feels no long-range field, and it sets where the ions near the interface end up, and so the interface's dipole. Melting eight pairs again in r²SCAN moved their mean barriers by up to 0.7 eV, and the standard errors leave that out.", "A stack has a gap if r²SCAN gives it over 0.3 eV at its one k-point. The others are averaged in, and the mean is unsound if they are the majority.", "By our own rule, a cell is partly crystallised if its cations' strongest Bragg peak is over half a perfect crystal's. Glassy ones have 0.15 to 0.4 of it, and some lie between.", "The hybrid's gaps of these glasses can miss those of real films by about 2 eV either way. Silica's is 9.9 eV against a measured 8.9 (Afanas'ev and Stesmans, 2000)."], "caution": "Some of these results are doubtful; see the notes after them.", "this_stack": {"electron_barrier_ev": 3.301, "hole_barrier_ev": 3.48, "r2scan_gap_at_one_k_point_ev": 1.11}, "mean_of_all_stacks": {"electron_barrier_ev": 3.314, "hole_barrier_ev": 3.467, "percent_with_a_gap": 90.0}, "partly_crystallised": false, "strongest_bragg_peak_of_the_cations": 0.199, "mean_atom_of_the_channel_faces": {"bonds_to_insulator_anions": 2.188, "bonds_to_insulator_cations": 0.062, "bonds_along_the_face": 0.0, "share_with_under_four_bonds": 0.0}, "largest_force_left_ev_angstrom": 0.113, "quench_ps": 14.1, "structure_from_learned_potential": {"lattice_angstrom": [[12.697, 0.0, 0.0], [0.0, 12.697, 0.0], [0.0, 0.0, 33.802]], "sites_fractional": [["Ga", 0.9641, 0.9585, 0.4655], ["In", 0.2565, 0.2915, 0.4762], ["Ga", 0.9739, 0.4624, 0.4651], ["In", 0.2869, 0.7619, 0.4727], ["Ga", 0.4815, 0.9824, 0.4709], ["In", 0.7405, 0.2759, 0.4805], ["Ga", 0.5371, 0.5162, 0.4613], ["In", 0.7388, 0.7286, 0.4588], ["Sb", 0.1114, 0.3629, 0.4203], ["Sb", 0.376, 0.1341, 0.43], ["Sb", 0.1234, 0.8637, 0.426], ["Sb", 0.3929, 0.6251, 0.4216], ["Sb", 0.6223, 0.365, 0.4189], ["Sb", 0.8735, 0.1266, 0.4292], ["Sb", 0.6093, 0.8757, 0.4218], ["Sb", 0.8909, 0.6144, 0.4194], ["Ga", 0.9914, 0.2351, 0.3767], ["In", 0.2489, 0.0027, 0.3788], ["Ga", 0.0047, 0.7492, 0.3757], ["In", 0.248, 0.4981, 0.3772], ["Ga", 0.4937, 0.243, 0.3765], ["In", 0.7524, 0.0036, 0.3776], ["Ga", 0.4995, 0.7501, 0.3742], ["In", 0.7505, 0.4977, 0.374], ["Sb", 0.1164, 0.125, 0.3287], ["Sb", 0.3836, 0.375, 0.3287], ["Sb", 0.1164, 0.625, 0.3287], ["Sb", 0.3836, 0.875, 0.3287], ["Sb", 0.6164, 0.125, 0.3287], ["Sb", 0.8836, 0.375, 0.3287], ["Sb", 0.6164, 0.625, 0.3287], ["Sb", 0.8836, 0.875, 0.3287], ["Ga", 0.0, 0.0, 0.2817], ["In", 0.25, 0.25, 0.2817], ["Ga", 0.0, 0.5, 0.2817], ["In", 0.25, 0.75, 0.2817], ["Ga", 0.5, 0.0, 0.2817], ["In", 0.75, 0.25, 0.2817], ["Ga", 0.5, 0.5, 0.2817], ["In", 0.75, 0.75, 0.2817], ["Sb", 0.1164, 0.375, 0.2348], ["Sb", 0.3836, 0.125, 0.2348], ["Sb", 0.1164, 0.875, 0.2348], ["Sb", 0.3836, 0.625, 0.2348], ["Sb", 0.6164, 0.375, 0.2348], ["Sb", 0.8836, 0.125, 0.2348], ["Sb", 0.6164, 0.875, 0.2348], ["Sb", 0.8836, 0.625, 0.2348], ["Ga", 0.0, 0.25, 0.1878], ["In", 0.25, 0.0, 0.1878], ["Ga", 0.0, 0.75, 0.1878], ["In", 0.25, 0.5, 0.1878], ["Ga", 0.5, 0.25, 0.1878], ["In", 0.75, 0.0, 0.1878], ["Ga", 0.5, 0.75, 0.1878], ["In", 0.75, 0.5, 0.1878], ["Sb", 0.1164, 0.125, 0.1409], ["Sb", 0.3836, 0.375, 0.1409], ["Sb", 0.1164, 0.625, 0.1409], ["Sb", 0.3836, 0.875, 0.1409], ["Sb", 0.6164, 0.125, 0.1409], ["Sb", 0.8836, 0.375, 0.1409], ["Sb", 0.6164, 0.625, 0.1409], ["Sb", 0.8836, 0.875, 0.1409], ["Ga", 0.0053, 0.9917, 0.0949], ["In", 0.2571, 0.247, 0.092], ["Ga", 0.0061, 0.4935, 0.0944], ["In", 0.2484, 0.7458, 0.091], ["Ga", 0.4943, 0.0069, 0.0984], ["In", 0.7394, 0.2612, 0.0894], ["Ga", 0.4985, 0.4983, 0.0916], ["In", 0.7556, 0.7448, 0.0974], ["Sb", 0.1226, 0.3714, 0.0445], ["Sb", 0.4139, 0.1338, 0.0446], ["Sb", 0.1051, 0.8633, 0.0439], ["Sb", 0.3768, 0.6152, 0.0423], ["Sb", 0.5986, 0.3791, 0.0374], ["Sb", 0.8852, 0.117, 0.0513], ["Sb", 0.626, 0.889, 0.0614], ["Sb", 0.8762, 0.6116, 0.0513], ["Ga", 0.0352, 0.2036, 0.0096], ["In", 0.253, 0.0103, 0.0152], ["Ga", 0.9486, 0.7496, 0.0012], ["In", 0.2744, 0.4509, 0.9896], ["Ga", 0.4846, 0.2776, 0.9686], ["In", 0.7712, 0.9758, 0.0047], ["Ga", 0.5123, 0.7648, 0.0171], ["In", 0.7004, 0.5603, 0.0022], ["O", 0.7047, 0.0504, 0.8876], ["Si", 0.2363, 0.6537, 0.6812], ["O", 0.4267, 0.2887, 0.837], ["O", 0.9045, 0.6361, 0.6932], ["O", 0.75, 0.9172, 0.8258], ["O", 0.4446, 0.0702, 0.5925], ["Si", 0.2774, 0.5264, 0.5254], ["O", 0.3013, 0.4444, 0.4898], ["O", 0.8944, 0.3055, 0.7568], ["O", 0.6684, 0.9044, 0.6466], ["Hf", 0.1742, 0.0819, 0.7562], ["O", 0.6355, 0.3491, 0.7258], ["O", 0.738, 0.9847, 0.72], ["Hf", 0.5281, 0.8439, 0.6334], ["Hf", 0.317, 0.188, 0.5707], ["Si", 0.2077, 0.7833, 0.6084], ["O", 0.3224, 0.907, 0.8787], ["O", 0.4868, 0.1464, 0.9362], ["Hf", 0.1574, 0.2041, 0.8418], ["Si", 0.2647, 0.4182, 0.7029], ["O", 0.4341, 0.8745, 0.9899], ["O", 0.2733, 0.4347, 0.7489], ["Hf", 0.9289, 0.1436, 0.7817], ["Hf", 0.1421, 0.651, 0.9338], ["O", 0.9531, 0.7261, 0.5421], ["Hf", 0.676, 0.1782, 0.9188], ["Si", 0.4644, 0.4265, 0.5524], ["O", 0.8722, 0.625, 0.8603], ["Hf", 0.3907, 0.9447, 0.5529], ["Hf", 0.0063, 0.3192, 0.7096], ["O", 0.2106, 0.2755, 0.6117], ["O", 0.1079, 0.6671, 0.6905], ["O", 0.0938, 0.5314, 0.822], ["Si", 0.6534, 0.6386, 0.6646], ["Hf", 0.0064, 0.6699, 0.8289], ["Hf", 0.6083, 0.4288, 0.8964], ["O", 0.7059, 0.6742, 0.8096], ["O", 0.5259, 0.0304, 0.5209], ["O", 0.5946, 0.1364, 0.721], ["O", 0.952, 0.643, 0.6137], ["O", 0.77, 0.1557, 0.7663], ["O", 0.5061, 0.8594, 0.5791], ["Hf", 0.6651, 0.5387, 0.5407], ["Hf", 0.7905, 0.8512, 0.7003], ["O", 0.9163, 0.5669, 0.7884], ["O", 0.7493, 0.489, 0.8919], ["O", 0.9841, 0.2865, 0.556], ["O", 0.6901, 0.0246, 0.57], ["Hf", 0.0054, 0.5787, 0.7326], ["Hf", 0.2888, 0.7584, 0.8577], ["O", 0.7271, 0.3713, 0.5381], ["O", 0.6085, 0.3409, 0.6538], ["O", 0.037, 0.1563, 0.7403], ["Hf", 0.8111, 0.7005, 0.5852], ["Hf", 0.7615, 0.5419, 0.8308], ["Si", 0.3998, 0.0579, 0.6371], ["O", 0.2145, 0.7802, 0.9496], ["O", 0.009, 0.2481, 0.8178], ["O", 0.7866, 0.8596, 0.9006], ["Si", 0.4995, 0.6613, 0.8967], ["O", 0.6169, 0.2574, 0.8021], ["O", 0.0024, 0.5037, 0.5165], ["O", 0.1832, 0.5, 0.9392], ["O", 0.0002, 0.6658, 0.9599], ["Hf", 0.1439, 0.1049, 0.9307], ["O", 0.049, 0.432, 0.7539], ["O", 0.9437, 0.8566, 0.7], ["O", 0.6059, 0.3321, 0.9451], ["O", 0.0861, 0.9843, 0.9035], ["Hf", 0.8867, 0.4068, 0.548], ["Hf", 0.0478, 0.6004, 0.5628], ["O", 0.7195, 0.4943, 0.7701], ["O", 0.1587, 0.6921, 0.5809], ["Hf", 0.7334, 0.328, 0.7747], ["O", 0.8083, 0.4128, 0.6043], ["O", 0.1263, 0.7948, 0.8478], ["O", 0.291, 0.7072, 0.7191], ["Si", 0.6722, 0.4132, 0.6859], ["O", 0.0942, 0.0604, 0.8173], ["O", 0.0061, 0.4086, 0.8713], ["O", 0.9984, 0.2033, 0.9574], ["O", 0.3565, 0.3313, 0.9648], ["Hf", 0.2643, 0.2192, 0.6655], ["O", 0.2348, 0.1156, 0.706], ["Hf", 0.8947, 0.5664, 0.9179], ["O", 0.1067, 0.833, 0.6318], ["Hf", 0.8895, 0.5049, 0.6435], ["O", 0.9266, 0.4344, 0.9449], ["O", 0.992, 0.9371, 0.5194], ["Hf", 0.0364, 0.9406, 0.8502], ["Si", 0.6274, 0.1002, 0.5393], ["O", 0.1664, 0.3304, 0.694], ["Hf", 0.3441, 0.8631, 0.9398], ["O", 0.3062, 0.0716, 0.5351], ["O", 0.8095, 0.2463, 0.9098], ["O", 0.5525, 0.6925, 0.6453], ["O", 0.2142, 0.3557, 0.8413], ["O", 0.2827, 0.8634, 0.5842], ["Hf", 0.1166, 0.3472, 0.5728], ["O", 0.4261, 0.161, 0.6654], ["O", 0.1886, 0.9275, 0.7575], ["O", 0.0868, 0.2235, 0.8949], ["O", 0.4809, 0.9513, 0.9207], ["O", 0.4608, 0.6573, 0.8496], ["Hf", 0.9906, 0.7586, 0.6594], ["O", 0.8725, 0.0452, 0.6388], ["O", 0.8226, 0.5634, 0.5512], ["O", 0.2784, 0.0956, 0.6253], ["Hf", 0.7784, 0.954, 0.6079], ["O", 0.1459, 0.1181, 0.9922], ["O", 0.3097, 0.7559, 0.8018], ["O", 0.5927, 0.4983, 0.8389], ["O", 0.8569, 0.837, 0.4823], ["O", 0.9005, 0.0071, 0.8646], ["Si", 0.4898, 0.5619, 0.8174], ["Hf", 0.9505, 0.3026, 0.9155], ["Hf", 0.2078, 0.7758, 0.7604], ["O", 0.9558, 0.2383, 0.6621], ["O", 0.7979, 0.8082, 0.7589], ["O", 0.0419, 0.613, 0.8899], ["Hf", 0.1541, 0.4797, 0.8716], ["O", 0.2074, 0.2637, 0.5344], ["O", 0.3798, 0.5223, 0.5554], ["O", 0.8733, 0.3729, 0.4864], ["O", 0.9359, 0.8199, 0.8213], ["O", 0.2575, 0.1298, 0.8829], ["Hf", 0.6748, 0.3151, 0.5957], ["O", 0.2827, 0.0129, 0.9493], ["Hf", 0.3999, 0.0599, 0.8891], ["O", 0.2351, 0.6212, 0.8799], ["O", 0.4124, 0.3124, 0.5599], ["Si", 0.7818, 0.9585, 0.8706], ["O", 0.6154, 0.6973, 0.988], ["O", 0.2448, 0.6418, 0.5101], ["Hf", 0.7129, 0.7765, 0.9418], ["O", 0.4269, 0.9473, 0.657], ["O", 0.2427, 0.1956, 0.79], ["O", 0.6029, 0.2724, 0.8753], ["O", 0.7832, 0.1715, 0.6916], ["O", 0.7855, 0.6322, 0.9516], ["O", 0.2542, 0.5269, 0.6781], ["O", 0.6981, 0.1319, 0.5014], ["O", 0.6502, 0.5983, 0.4845], ["O", 0.822, 0.8561, 0.5611], ["O", 0.7964, 0.4234, 0.6835], ["O", 0.4297, 0.2784, 0.7535], ["Hf", 0.3363, 0.3481, 0.7936], ["O", 0.0063, 0.4643, 0.5948], ["O", 0.5296, 0.4514, 0.5109], ["Si", 0.9122, 0.8404, 0.5263], ["O", 0.3988, 0.7291, 0.9127], ["O", 0.5678, 0.45, 0.5812], ["O", 0.5237, 0.6109, 0.7748], ["O", 0.3905, 0.4872, 0.8139], ["O", 0.8413, 0.8095, 0.6354], ["O", 0.075, 0.6921, 0.77], ["O", 0.9079, 0.9876, 0.7819], ["O", 0.5004, 0.1054, 0.8483], ["O", 0.6656, 0.6779, 0.5662], ["O", 0.751, 0.61, 0.6352], ["O", 0.6072, 0.723, 0.9032], ["O", 0.5092, 0.5409, 0.9135], ["O", 0.9999, 0.4608, 0.6834], ["O", 0.7763, 0.2107, 0.6162], ["O", 0.6659, 0.1059, 0.9728], ["Hf", 0.6671, 0.6368, 0.757], ["Hf", 0.5061, 0.2571, 0.7059], ["Si", 0.842, 0.8811, 0.7948], ["O", 0.6229, 0.5333, 0.6906], ["O", 0.8199, 0.3873, 0.8219], ["Si", 0.5353, 0.2268, 0.837], ["Si", 0.8519, 0.1687, 0.6508], ["O", 0.8398, 0.8325, 0.984], ["O", 0.3588, 0.3452, 0.6827], ["O", 0.1792, 0.4881, 0.5545], ["O", 0.3876, 0.8828, 0.496], ["Hf", 0.5346, 0.0095, 0.9709], ["O", 0.2756, 0.7177, 0.6425], ["Hf", 0.9771, 0.4084, 0.8072], ["O", 0.6896, 0.7176, 0.7016], ["O", 0.6484, 0.9058, 0.9667], ["O", 0.601, 0.2066, 0.5643], ["Si", 0.7173, 0.1077, 0.7247]]}, "structure_after_r2scan": {"lattice_angstrom": [[12.697, 0.0, 0.0], [0.0, 12.697, 0.0], [0.0, 0.0, 33.802]], "sites_fractional": [["Ga", 0.9631, 0.9672, 0.4643], ["In", 0.253, 0.3007, 0.4753], ["Ga", 0.9667, 0.473, 0.4639], ["In", 0.2812, 0.7706, 0.4711], ["Ga", 0.4752, 0.9916, 0.4696], ["In", 0.7355, 0.2844, 0.4797], ["Ga", 0.5324, 0.5252, 0.4603], ["In", 0.7349, 0.7375, 0.4585], ["Sb", 0.1055, 0.3694, 0.4205], ["Sb", 0.3739, 0.1431, 0.4294], ["Sb", 0.1187, 0.8688, 0.4252], ["Sb", 0.3904, 0.6341, 0.4208], ["Sb", 0.6157, 0.3714, 0.419], ["Sb", 0.8732, 0.1339, 0.4295], ["Sb", 0.605, 0.8823, 0.4219], ["Sb", 0.8858, 0.6237, 0.4188], ["Ga", 0.9919, 0.2376, 0.376], ["In", 0.2496, 0.0055, 0.379], ["Ga", 0.0048, 0.7511, 0.3747], ["In", 0.2485, 0.4999, 0.3778], ["Ga", 0.4943, 0.245, 0.3755], ["In", 0.7537, 0.0062, 0.3781], ["Ga", 0.5018, 0.7531, 0.3733], ["In", 0.7503, 0.4983, 0.3741], ["Sb", 0.1164, 0.125, 0.3287], ["Sb", 0.3836, 0.375, 0.3287], ["Sb", 0.1164, 0.625, 0.3287], ["Sb", 0.3836, 0.875, 0.3287], ["Sb", 0.6164, 0.125, 0.3287], ["Sb", 0.8836, 0.375, 0.3287], ["Sb", 0.6164, 0.625, 0.3287], ["Sb", 0.8836, 0.875, 0.3287], ["Ga", 0.0, 0.0, 0.2817], ["In", 0.25, 0.25, 0.2817], ["Ga", 0.0, 0.5, 0.2817], ["In", 0.25, 0.75, 0.2817], ["Ga", 0.5, 0.0, 0.2817], ["In", 0.75, 0.25, 0.2817], ["Ga", 0.5, 0.5, 0.2817], ["In", 0.75, 0.75, 0.2817], ["Sb", 0.1164, 0.375, 0.2348], ["Sb", 0.3836, 0.125, 0.2348], ["Sb", 0.1164, 0.875, 0.2348], ["Sb", 0.3836, 0.625, 0.2348], ["Sb", 0.6164, 0.375, 0.2348], ["Sb", 0.8836, 0.125, 0.2348], ["Sb", 0.6164, 0.875, 0.2348], ["Sb", 0.8836, 0.625, 0.2348], ["Ga", 0.0, 0.25, 0.1878], ["In", 0.25, 0.0, 0.1878], ["Ga", 0.0, 0.75, 0.1878], ["In", 0.25, 0.5, 0.1878], ["Ga", 0.5, 0.25, 0.1878], ["In", 0.75, 0.0, 0.1878], ["Ga", 0.5, 0.75, 0.1878], ["In", 0.75, 0.5, 0.1878], ["Sb", 0.1164, 0.125, 0.1409], ["Sb", 0.3836, 0.375, 0.1409], ["Sb", 0.1164, 0.625, 0.1409], ["Sb", 0.3836, 0.875, 0.1409], ["Sb", 0.6164, 0.125, 0.1409], ["Sb", 0.8836, 0.375, 0.1409], ["Sb", 0.6164, 0.625, 0.1409], ["Sb", 0.8836, 0.875, 0.1409], ["Ga", 0.0037, 0.9938, 0.0945], ["In", 0.2548, 0.2503, 0.0919], ["Ga", 0.0044, 0.4955, 0.094], ["In", 0.2467, 0.7471, 0.0907], ["Ga", 0.4932, 0.0088, 0.0978], ["In", 0.74, 0.2616, 0.0897], ["Ga", 0.4974, 0.4998, 0.0908], ["In", 0.7545, 0.7461, 0.0974], ["Sb", 0.1228, 0.3768, 0.0433], ["Sb", 0.4123, 0.1383, 0.0443], ["Sb", 0.1054, 0.8674, 0.0426], ["Sb", 0.3775, 0.6207, 0.0406], ["Sb", 0.6021, 0.383, 0.0365], ["Sb", 0.8855, 0.1206, 0.0501], ["Sb", 0.6266, 0.8928, 0.0598], ["Sb", 0.8781, 0.6173, 0.0499], ["Ga", 0.0359, 0.2097, 0.0089], ["In", 0.2519, 0.0162, 0.0141], ["Ga", 0.9494, 0.7584, 0.0], ["In", 0.2746, 0.4592, 0.9885], ["Ga", 0.4859, 0.287, 0.9691], ["In", 0.7702, 0.983, 0.0027], ["Ga", 0.5118, 0.7712, 0.0149], ["In", 0.7025, 0.5692, 0.0013], ["O", 0.7042, 0.0628, 0.8856], ["Si", 0.2284, 0.6661, 0.6788], ["O", 0.4271, 0.3074, 0.8364], ["O", 0.8976, 0.6489, 0.693], ["O", 0.7466, 0.9282, 0.8241], ["O", 0.4378, 0.0821, 0.5908], ["Si", 0.2715, 0.5369, 0.5247], ["O", 0.2964, 0.454, 0.4895], ["O", 0.889, 0.3162, 0.7547], ["O", 0.6614, 0.9187, 0.6448], ["Hf", 0.1697, 0.094, 0.7548], ["O", 0.627, 0.3647, 0.7249], ["O", 0.73, 0.9963, 0.7192], ["Hf", 0.5212, 0.8577, 0.6318], ["Hf", 0.3094, 0.1995, 0.5696], ["Si", 0.1978, 0.7965, 0.6063], ["O", 0.3231, 0.9179, 0.8766], ["O", 0.4869, 0.1575, 0.9357], ["Hf", 0.1552, 0.2146, 0.8402], ["Si", 0.2594, 0.4302, 0.7018], ["O", 0.4346, 0.8837, 0.9877], ["O", 0.2664, 0.4446, 0.7479], ["Hf", 0.9236, 0.1545, 0.7804], ["Hf", 0.1436, 0.6605, 0.9328], ["O", 0.9423, 0.7346, 0.5398], ["Hf", 0.6755, 0.1894, 0.9179], ["Si", 0.4575, 0.4385, 0.5521], ["O", 0.8755, 0.6322, 0.8596], ["Hf", 0.3821, 0.9561, 0.5511], ["Hf", 0.0008, 0.3307, 0.7084], ["O", 0.2024, 0.2865, 0.6105], ["O", 0.0999, 0.6757, 0.6873], ["O", 0.0923, 0.5421, 0.8209], ["Si", 0.6446, 0.6507, 0.6631], ["Hf", 0.0066, 0.681, 0.8275], ["Hf", 0.6074, 0.4395, 0.8957], ["O", 0.7121, 0.6894, 0.8116], ["O", 0.5187, 0.0403, 0.5194], ["O", 0.5874, 0.1485, 0.7205], ["O", 0.9441, 0.6552, 0.6129], ["O", 0.7644, 0.168, 0.7652], ["O", 0.4984, 0.8725, 0.5776], ["Hf", 0.658, 0.5504, 0.5399], ["Hf", 0.7821, 0.8647, 0.6977], ["O", 0.9155, 0.5791, 0.787], ["O", 0.749, 0.4977, 0.8913], ["O", 0.9782, 0.298, 0.5543], ["O", 0.6828, 0.0344, 0.5683], ["Hf", 0.9998, 0.5899, 0.7313], ["Hf", 0.2901, 0.7695, 0.856], ["O", 0.7204, 0.3803, 0.5372], ["O", 0.6013, 0.3497, 0.6528], ["O", 0.0318, 0.1676, 0.7392], ["Hf", 0.8038, 0.7134, 0.5839], ["Hf", 0.7605, 0.5535, 0.831], ["Si", 0.3935, 0.0705, 0.6355], ["O", 0.2137, 0.7922, 0.9463], ["O", 0.0065, 0.2601, 0.8159], ["O", 0.7861, 0.8711, 0.8988], ["Si", 0.4998, 0.6714, 0.8953], ["O", 0.6143, 0.2738, 0.8004], ["O", 0.9931, 0.5162, 0.5153], ["O", 0.1842, 0.508, 0.9371], ["O", 0.0013, 0.6739, 0.9587], ["Hf", 0.1428, 0.1149, 0.9291], ["O", 0.045, 0.4427, 0.7526], ["O", 0.935, 0.8691, 0.6985], ["O", 0.6054, 0.3419, 0.9438], ["O", 0.084, 0.995, 0.9016], ["Hf", 0.8794, 0.4174, 0.5468], ["Hf", 0.0392, 0.6116, 0.5615], ["O", 0.7194, 0.5125, 0.769], ["O", 0.1463, 0.7109, 0.577], ["Hf", 0.7303, 0.3444, 0.7726], ["O", 0.8007, 0.4213, 0.6037], ["O", 0.1258, 0.8056, 0.8446], ["O", 0.2822, 0.7241, 0.716], ["Si", 0.6624, 0.4261, 0.6844], ["O", 0.0901, 0.0714, 0.8157], ["O", 0.005, 0.4205, 0.8704], ["O", 0.0007, 0.2128, 0.9564], ["O", 0.3584, 0.3423, 0.9632], ["Hf", 0.2586, 0.2316, 0.664], ["O", 0.2284, 0.1288, 0.7045], ["Hf", 0.8986, 0.5754, 0.9173], ["O", 0.0988, 0.8455, 0.6311], ["Hf", 0.8807, 0.5157, 0.6421], ["O", 0.9296, 0.4438, 0.9446], ["O", 0.9911, 0.9451, 0.5181], ["Hf", 0.0352, 0.9508, 0.8486], ["Si", 0.62, 0.1097, 0.5376], ["O", 0.1607, 0.3439, 0.692], ["Hf", 0.344, 0.8743, 0.9378], ["O", 0.2987, 0.0839, 0.5335], ["O", 0.8099, 0.256, 0.91], ["O", 0.5456, 0.707, 0.6433], ["O", 0.2117, 0.3669, 0.8392], ["O", 0.2736, 0.8776, 0.5829], ["Hf", 0.1096, 0.3586, 0.5717], ["O", 0.4204, 0.1742, 0.6633], ["O", 0.1864, 0.9399, 0.7567], ["O", 0.0839, 0.2331, 0.8929], ["O", 0.4811, 0.9629, 0.9186], ["O", 0.46, 0.6677, 0.8482], ["Hf", 0.9828, 0.7702, 0.6583], ["O", 0.8662, 0.0567, 0.6383], ["O", 0.8146, 0.5728, 0.5517], ["O", 0.272, 0.1075, 0.6241], ["Hf", 0.7726, 0.9676, 0.6065], ["O", 0.1458, 0.124, 0.9906], ["O", 0.3104, 0.7668, 0.8001], ["O", 0.5929, 0.511, 0.8377], ["O", 0.8516, 0.85, 0.481], ["O", 0.8988, 0.0174, 0.8616], ["Si", 0.4936, 0.5766, 0.815], ["Hf", 0.9507, 0.3124, 0.915], ["Hf", 0.2057, 0.7884, 0.7599], ["O", 0.9467, 0.2513, 0.661], ["O", 0.7885, 0.8173, 0.7573], ["O", 0.0446, 0.6256, 0.8887], ["Hf", 0.1541, 0.491, 0.8707], ["O", 0.2017, 0.2766, 0.5334], ["O", 0.372, 0.5331, 0.5556], ["O", 0.8659, 0.3842, 0.4853], ["O", 0.933, 0.8301, 0.8185], ["O", 0.2558, 0.1419, 0.8812], ["Hf", 0.6671, 0.3244, 0.5944], ["O", 0.2844, 0.0248, 0.9468], ["Hf", 0.3991, 0.0733, 0.8887], ["O", 0.2353, 0.6331, 0.8782], ["O", 0.4062, 0.3238, 0.5591], ["Si", 0.7796, 0.9696, 0.8687], ["O", 0.6158, 0.7045, 0.9857], ["O", 0.2415, 0.6522, 0.509], ["Hf", 0.7145, 0.7845, 0.94], ["O", 0.4197, 0.9601, 0.6558], ["O", 0.2397, 0.2063, 0.7883], ["O", 0.6043, 0.2838, 0.8738], ["O", 0.7745, 0.1835, 0.6905], ["O", 0.7884, 0.6414, 0.9502], ["O", 0.2501, 0.5396, 0.6774], ["O", 0.6908, 0.1404, 0.4996], ["O", 0.647, 0.6055, 0.4834], ["O", 0.8196, 0.8703, 0.5603], ["O", 0.7867, 0.4375, 0.6825], ["O", 0.4245, 0.2884, 0.7525], ["Hf", 0.3348, 0.3613, 0.7924], ["O", 0.9987, 0.4754, 0.5937], ["O", 0.5222, 0.4645, 0.5106], ["Si", 0.9074, 0.8517, 0.5249], ["O", 0.4001, 0.7402, 0.9114], ["O", 0.5616, 0.4615, 0.5807], ["O", 0.5321, 0.6332, 0.7744], ["O", 0.3955, 0.5016, 0.808], ["O", 0.8329, 0.822, 0.6342], ["O", 0.0742, 0.7023, 0.7681], ["O", 0.9012, 0.998, 0.7785], ["O", 0.4963, 0.1214, 0.847], ["O", 0.6602, 0.6929, 0.5632], ["O", 0.7428, 0.6227, 0.6337], ["O", 0.6089, 0.7311, 0.901], ["O", 0.5074, 0.5512, 0.9123], ["O", 0.9903, 0.4717, 0.6824], ["O", 0.7679, 0.2192, 0.6148], ["O", 0.6675, 0.1125, 0.971], ["Hf", 0.6766, 0.66, 0.7581], ["Hf", 0.5003, 0.269, 0.7047], ["Si", 0.8376, 0.8914, 0.7929], ["O", 0.6103, 0.5441, 0.6867], ["O", 0.8183, 0.3999, 0.8199], ["Si", 0.5341, 0.2419, 0.8358], ["Si", 0.8436, 0.1802, 0.65], ["O", 0.8411, 0.8409, 0.9819], ["O", 0.3537, 0.3575, 0.6817], ["O", 0.171, 0.5003, 0.553], ["O", 0.3805, 0.8933, 0.4946], ["Hf", 0.5351, 0.0171, 0.9691], ["O", 0.2655, 0.7259, 0.639], ["Hf", 0.976, 0.4203, 0.8064], ["O", 0.6832, 0.7297, 0.6996], ["O", 0.6482, 0.9126, 0.9645], ["O", 0.5937, 0.2162, 0.5626], ["Si", 0.7101, 0.1196, 0.7242]]}, "definitions": "The barrier for holes is the channel's valence edge less the insulator's, and that for electrons is the insulator's conduction edge less the channel's. By our own rule, the glass's valence edge passes over one filled level for every 20 anions, which in oxides usually puts it 0.2 to 0.7 eV under the highest, and with nitrogen can put it further. Its conduction edge passes over up to as many empty levels that are spread over fewer than ten atoms.", "notes_on_the_results": {"caveats": ["The channel has next to no gap in this calculation, and any that the real one has would lower the barrier for electrons."]}, "run_times": ["r²SCAN and HSE06 on the channel's crystal in our DFT code (8 atoms): 296 s on 16 vCPUs (Intel Xeon).", "melt, quench and vibrations of the glass with PET-MAD, 6 runs (102 atoms): 1,969 to 2,621 s each on 4 vCPUs (AMD EPYC).", "r²SCAN relaxation of the glass in our DFT code, 6 runs (102 atoms): 174 to 953 s each on 16 vCPUs (AMD EPYC, Intel Xeon).", "levels of the glass in our DFT code, once with HSE06 and twice with dielectric-dependent PBE0, 6 runs (102 atoms): 341 to 704 s each on 16 vCPUs (AMD EPYC, Intel Xeon).", "melt and quench of the insulator on the channel with PET-MAD, 10 runs (271 atoms): 884 to 1,641 s each on 16 vCPUs (AMD EPYC, Intel Xeon).", "r²SCAN relaxation of the stack in our DFT code, 10 runs (271 atoms): 520 to 1,598 s each on 16 vCPUs (AMD EPYC, Intel Xeon)."]}